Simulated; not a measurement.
{"formula": "CeIrPtSi2", "space_group": "P4/nmm", "property": "Mössbauer parameters", "of": {"nucleus": "193Ir"}, "method": {"name": "r²SCAN", "program": "dft", "known_error": "These runs use the DFT code's usual PAW data, as the ground state did."}, "notes": ["The hyperfine field rests on the calculated magnetic order, leaves out its orbital and dipolar parts, which can be as large, and isn't given as a value. It has hardly been tested at this nucleus, and may be several times off.", "Spin–orbit coupling is left out, which can move the gradients at and beside Ce, Ir and Pt. In our tests it moved some heavy elements' by next to nothing, and Bi's in Bi₂Se₃ by over half.", "The gradients are those of the magnetic state, whose order, uneven filling of the orbitals or slight distortion can give a site a gradient or an asymmetry that the structure's symmetry forbids.", "The remaining notes are on the crystal's structure and ground state.", "r²SCAN leaves the 4f electron of trivalent Ce at the Fermi level, which can make an insulator a metal. A partly filled 4f shell has several states in r²SCAN, and a calculation can end in one that is up to 0.1 eV per atom above the lowest.", "r²SCAN can give a metal moments that are too large, or that the real one lacks, and can choose the wrong order."], "structure": {"origin_choice": 2, "cell": {"a": 4.183, "c": 9.927}, "sites": [["Ce", "2c", 0.25, 0.25, 0.2537], ["Ir", "2a", 0.75, 0.25, 0], ["Pt", "2c", 0.25, 0.25, 0.6253], ["Si", "2b", 0.75, 0.25, 0.5], ["Si", "2c", 0.25, 0.25, 0.8733]], "relaxed_in": "r²SCAN", "starting_structure": "a guess, made by putting other elements into another crystal's structure, and relaxing or resizing it with learned potentials"}, "values": {"sites": {"Ir": {"isomer_shift_mm_per_s": -0.06, "quadrupole_splitting_mm_per_s": -0.98, "Vzz_1e21_V_per_m2": -6.33, "asymmetry": 0.04, "Vzz_axis": "along c", "contact_hyperfine_field_T": null}}}, "ground_state": {"method": "r²SCAN", "program": "dft", "energy_above_hull_meV_per_atom": 0, "magnetic_order": "antiferromagnetic"}, "notes_on_the_results": {"notes": ["The parameters are for atoms at rest. Velocities are for the γ ray of 73 keV. The splitting has the sign of eQVzz, for the ground level's tabulated quadrupole moment Q of +751 mb (Stone, IAEA, INDC(NDS)-0833, 2021).", "At Ir the calculation gives a contact hyperfine field of size 0.1 T.", "By Löwdin's projections in the DFT code, Ir's d orbitals hold 8.04 electrons, and dxy + dx²−y² − (dxz + dyz)/2 − dz² is −0.19, with z along the axis of Vzz. These counts move charge from anions to cations, so they compare only between sites with like neighbours, and to about 0.03 electron. A positive imbalance makes Vzz more positive, but uneven p orbitals, which aren't counted, often outweigh it.", "The isomer shift is against Ir metal, from the density at the nucleus by a straight line that is fitted to the measured shifts of 7 sites. So few sites make the known error itself unsure, and five of them are complex ions, which we calculated in salts of our own choice."]}, "run_times": {"this_property": ["r²SCAN single point with electric field gradients (20 atoms, 540 k-points, spin-polarised): 4.9 min on 16 vCPUs (Intel Xeon).", "r²SCAN single point with electric field gradients on a coarser k-mesh as a check (20 atoms, 270 k-points, spin-polarised): 45 s on 16 vCPUs (Intel Xeon).", "r²SCAN single point (20 atoms, 288 k-points, spin-polarised): 72 s on 16 vCPUs (AMD EPYC).", "Together these used 1.8 vCPU-hours."]}}